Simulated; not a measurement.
{"formula": "Cs2SO4", "space_group": "Pnma", "property": "point defect", "of": {"defect": "Ba on Cs's site", "site": ["Cs", "4c", 0.0121, 0.25, 0.1982]}, "method": {"name": "HSE06 supercell at one k-point, with the atoms held where r²SCAN left them after a search in PBEsol, and corrected for its size", "program": "VASP 6.6.1, with our DFT code for the band gap and the permittivities, and pydefect 0.10.1 for the correction"}, "notes": ["Only the nearest neighbours are listed, so longer bonds may be left out.", "The remaining notes are on the crystal's structure and ground state.", "The gap in r²SCAN is typically 20 to 30% too narrow, by our tests."], "caution": "Some of these results are doubtful; see the notes after them.", "structure": {"cell": {"a": 8.279, "b": 6.259, "c": 10.962}, "sites": [["Cs", "4c", 0.0121, 0.25, 0.1982], ["Cs", "4c", 0.3264, 0.25, 0.9086], ["S", "4c", 0.2587, 0.25, 0.5828], ["O", "4c", 0.2026, 0.25, 0.4536], ["O", "4c", 0.4376, 0.25, 0.5881], ["O", "8d", 0.1949, 0.056, 0.6448]], "relaxed_in": "r²SCAN", "starting_structure": "a measured one from the Crystallography Open Database"}, "values": {"host_band_gap_eV": 7.02, "stable_charges": [1, 0], "further_charges_may_be_stable": true, "transition_levels": [{"charges": "+1/0", "above_valence_band_eV": null, "below_conduction_band_eV": null}]}, "ground_state": {"method": "r²SCAN", "program": "our DFT code", "energy_above_hull_meV_per_atom": 0, "magnetic_order": "none"}, "notes_on_the_results": {"notes": ["Charges from +1 to −1 were calculated, in a supercell of 56 atoms whose images lie 10.4 Å apart. There, at one mean-value k-point, away from Γ, VASP relaxed 13 defect structures with PBEsol, and then, with r²SCAN, the best at each charge that the defect held. A relaxation stops, often at its first step in the second functional, once it is predicted to gain under 4 meV more in the first or 8 meV in the second, and that gain is counted. One that runs out of steps may have up to 50 meV left. The size correction (after Kumagai and Oba) uses a static permittivity of 6.4 to 7.0 by axis. Of two sites it is on the one that is lowest at a charge of +1, by 0.16 eV in PBEsol. Its other charges were started only there, and on another site its levels may differ.", "VASP then ran HSE06 on two of the defect's structures and on the perfect cell, with the atoms held. Those are the states that were stable in r²SCAN or might become so, and the hybrid hasn't tested any other charge. The valence-band top is the perfect cell's highest level, moved by r²SCAN's step from its k-point to the true top, and the gap of 7.0 eV is HSE06's by our DFT code.", "As the Fermi level rises through the gap, the defect's charge goes from +1 to 0. (+1/0) isn't settled: at a charge of 0, the study in r²SCAN, with self-interaction taken out, traps its electron, and the hybrid binds it less than that study does, and by under 0.6 eV if at all, on a structure from that study. It isn't known whether the defect can turn negative.", "Counting from the valence-band top, the study from r²SCAN's energies, in the same gap, has (+1/0) at 5.34 eV. That study's energy at a charge of 0 isn't plain r²SCAN's, whose self-interaction tends to spread a carrier. The trapped electron's energy is taken from its orbital, as calculated in the same structure without that carrier.", "At a charge of +1, it has 9 O at 2.81 to 3.21 Å and 1 S at 3.49 Å, where Cs had 9 O at 3.06 to 3.38 Å and 1 S at 3.73 Å.", "With self-interaction taken out, the study in r²SCAN traps an electron 1.68 eV from the conduction-band bottom, at a charge of 0. Methods can differ by half an eV or more on such a carrier, even on one structure.", "These further numbers aren't settled. A state at a charge of 0 isn't counted, since a carrier is bound less than in r²SCAN with its self-interaction taken out. If it is counted, then by HSE06's own states, at +1 and 0, (+1/0) lies 0.01 eV below the conduction-band bottom.", "No starting structure put a second electron into the first one's distortion, so a state with two may lie lower than any here, which would deepen its level or add one.", "HSE06 often makes so wide a gap too narrow, by a few tenths of an eV or, in the widest, by over 2 eV, so levels may lie further from one edge or both than is given, and one just inside the true gap may be missed.", "The remaining notes are on the crystal's structure and ground state.", "Learned potentials relaxed some other structures of this formula and put them higher, and DFT didn't calculate them, so one may still be lower."], "on_the_method": {"known_error": "Twenty donors' levels were 0.13 eV from measured ones on average, but the eight deeper than 0.1 eV were 0.3 off and the worst 1.2."}}, "run_times": {"this_property": ["Our DFT code, r²SCAN single point (28 atoms, 24 k-points): 21 s on 4 vCPUs (Intel Xeon).", "Our DFT code, HSE06 single point with band energies (28 atoms, 12 k-points, bands at 1 k-point): 99 s on 16 vCPUs (Intel Xeon).", "Our DFT code, r²SCAN single point with band energies (28 atoms, 54 k-points, bands at 4 k-points): 9 s on 16 vCPUs (AMD EPYC).", "Our DFT code, r²SCAN DFPT Γ-point phonons, permittivity and Born charges with their ground state (28 atoms, 24 k-points, further k-points of its own for the field's response): 76 s on 16 vCPUs (AMD EPYC).", "pydefect, finite-size charge corrections, 21 runs: 2 to 3 s each on 4 vCPUs, summing to 51 s.", "Its runs, timed or not, include those on the perfect crystal, and the semilocal search for the defect's structures."]}}